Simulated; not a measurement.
{"formula": "Tl2ThI2Br4", "space_group": "C2/m", "property": "Bader charges", "method": {"name": "r²SCAN+rVV10, with Bader's analysis of the density", "program": "our DFT code", "known_error": "In our tests on over 100 crystals, our DFT code's and VASP's mean charges of an element differed by 0.01 e in the median, and by about 0.3 e at most, in perchlorates, where our DFT code's match a calculation with all the electrons."}, "notes": ["A Bader charge is not an oxidation state: in a salt it's usually smaller, and in an alloy it also counts how the atoms share the space.", "Our own script averages the atoms' charges, and gives any maximum of the density on a bond between two like atoms of a non-metal or metalloid to those atoms.", "The values leave out spin–orbit coupling.", "The remaining notes are on the crystal's structure and ground state.", "Without spin–orbit coupling, the gap in r²SCAN+rVV10 of a halide of Tl or Pb is typically about 10% too narrow.", "With spin–orbit coupling a gap in r²SCAN+rVV10 is usually too narrow, so it needn't be nearer the real one than the gap without."], "structure": {"cell": {"a": 14.115, "b": 7.611, "c": 7.758, "beta": 124.8}, "sites": [["Tl", "4i", 0.2422, 0, 0.7925], ["Th", "2a", 0, 0, 0], ["I", "4i", 0.2583, 0, 0.358], ["Br", "8j", 0.0483, 0.2564, 0.796]], "relaxed_in": "r²SCAN+rVV10", "starting_structure": "a calculated one from the Alexandria database"}, "values": {"mean_charges_e": {"Tl": 0.71, "Th": 2.37, "I": -0.59, "Br": -0.65}, "mean_basin_volumes_Å3": {"Tl": 34.4, "Th": 21.5, "I": 48.3, "Br": 38.7}}, "ground_state": {"method": "r²SCAN+rVV10", "program": "our DFT code", "energy_above_hull_meV_per_atom": 46, "magnetic_order": "none"}, "run_times": {"this_property": ["Our DFT code, r²SCAN+rVV10 single point with Bader charges (9 atoms, 120 k-points): 53 s on 4 vCPUs (Intel Xeon)."]}}